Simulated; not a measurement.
{"formula": "Li2TaNbOs2Si2", "space_group": "P-4m2", "property": "band gap", "method": {"name": "HSE06, without phonons or spin–orbit coupling, but for the values that name the coupling", "program": "dft", "known_error": "In our tests on 13 compounds of Ru, Rh or Os without moments, to which it gave under 2.3 eV, HSE06's gap was always wider than the measured one, by 0.35 eV on average."}, "notes": ["The change that spin–orbit coupling makes to the gap is from HSE06 made self-consistent with it."], "structure": {"cell": {"a": 4.274, "c": 6.043}, "sites": [["Li", "2g", 0, 0.5, 0.251], ["Ta", "1a", 0, 0, 0], ["Nb", "1c", 0.5, 0.5, 0.5], ["Os", "2g", 0, 0.5, 0.7506], ["Si", "1b", 0.5, 0.5, 0], ["Si", "1d", 0, 0, 0.5]], "relaxed_in": "r²SCAN", "starting_structure": "a calculated one from the Open Quantum Materials Database"}, "values": {"band_gap_eV": 0.8, "gap_type": "indirect", "valence_top_at": "R", "conduction_bottom_at": "M", "least_direct_gap_eV": 2.18, "least_direct_gap_at": "R", "band_gap_with_spin_orbit_eV": 0.75, "least_direct_gap_with_spin_orbit_eV": 2.13}, "ground_state": {"method": "r²SCAN", "program": "dft", "energy_above_hull_meV_per_atom": 0, "band_gap_eV": 0.39, "band_gap_with_spin_orbit_eV": 0.35, "magnetic_order": "none"}, "run_times": {"this_property": ["HSE06 single point with band energies (8 atoms, 245 k-points, bands at 9 k-points): 54 s on 16 vCPUs (Intel Xeon).", "HSE06 single point (8 atoms, 32 k-points): 7 s on 16 vCPUs (Intel Xeon).", "HSE06+SOC single point (8 atoms, 32 k-points): 46 s on 16 vCPUs (Intel Xeon).", "Together these used 29 vCPU-minutes."]}}